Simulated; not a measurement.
{"formula": "Ca2CuIn6Sn2", "space_group": "P4/mmm", "property": "optical response and colour of a metal", "method": {"name": "r²SCAN", "program": "dft", "known_error": "In our tests on 21 metals, its reflectance near 633 nm missed the measured one by 4 percentage points in the median, but by 19 to 28 in copper, TiN and AuAl₂, and in an earlier test by 38 in VN."}, "notes": ["The spectrum is that of independent particles, without local fields or spin–orbit coupling. The free electrons' damping isn't calculated, but taken as 0.1 eV. The transitions between bands are smeared by 0.1 eV, and their lifetimes, which would smooth peaks and dips, are left out.", "A reflectance is a flat surface's at normal incidence, and the colour is that of its mirror reflection in daylight. They and ε are means over polarisations. The film is free-standing and has that mean ε, and the sunlight is AM1.5G. The sphere is far smaller than the wavelength, and a value for a range is a mean over photon energy.", "The lowest plasmon is taken as the first energy at which ε₁ rises through zero with an ε₂ under 2, or under 5 if that zero is sharp. The strongest peak of energy loss can lie far higher. Over 8 eV ε₁ often grazes zero, so the plasmon can be many eV wide, and another zero could have counted. Its energy hasn't been tested against measurement.", "The remaining notes are on the crystal's structure and ground state.", "r²SCAN puts grey tin, the reference for Sn, about 0.1 eV per atom too far below white tin, the metal (against the real difference in Mehl et al., arXiv:2010.07168). So a metal's formation energy can be about 0.1 eV too high for each Sn atom, as our fit to measured intermetallics also finds, with a wide scatter. That changes its energy above the hull only where elemental Sn is a competing phase."], "values": {"unscreened_plasma_energy_of_free_electrons_eV": 6.01, "polarisation_of_plasmon_and_onset": "none, as they are those of the mean ε", "lowest_plasmon_eV": 11.86, "interband_onset_eV": null, "reflectance_percent": {"450 nm": 77, "550 nm": 77, "633 nm": 75, "650 nm": 75}, "permittivity_at_633_nm": {"ε1": -21, "ε2": 24}, "interband_ε2": {"0.5 eV": 116, "0.75 eV": 73, "1 eV": 57, "1.25 eV": 39, "1.5 eV": 31, "2 eV": 23, "3 eV": 7.4, "5 eV": 4.1}, "plasmonic_quality_−ε1/ε2_at_633_nm": 0.87, "colour_CIELAB": {"L*": 90, "a*": -1, "b*": 0, "C*": 1}, "sunlight_absorbed_by_an_opaque_piece_percent": 22, "daylight_through_a_10_nm_film_percent": 17, "width_of_hyperbolic_range_eV": 0.0, "absorption_of_a_small_sphere_in_water_um2_per_um3": {"400 to 700 nm": 10, "700 to 1350 nm": 2.7}, "mean_interband_ε2_from_800_to_2500_nm": 58}, "structure": {"cell": {"a": 4.629, "c": 12.671}, "sites": [["Ca", "2g", 0, 0, 0.3073], ["Cu", "1a", 0, 0, 0], ["In", "2e", 0, 0.5, 0.5], ["In", "4i", 0, 0.5, 0.1191], ["Sn", "2h", 0.5, 0.5, 0.304]], "relaxed_in": "r²SCAN", "starting_structure": "a calculated one, made by putting other elements into a structure from the Materials Project or the Crystallography Open Database and relaxing it with the learned potential PET-OMat"}, "ground_state": {"method": "r²SCAN", "program": "dft", "energy_above_hull_meV_per_atom": 37, "magnetic_order": "none"}, "notes_on_the_results": {"notes": ["With the transitions between bands, the lowest plasmon lies at 11.86 eV, where the mean ε₁ rises through zero and ε₂, with the free electrons' part, is 0.27.", "The mean ε₂ of the transitions between bands is already over 1 at 0.3 eV, the lowest energy that is looked at, so no onset is given. A clear window, in which it stays under 1 just above the plasmon, is looked for only where the plasmon lies under 5 eV.", "At 633 nm, by axis, ε is −16 + 27i across c and −29 + 18i along c. Depending on the polarisation, it reflects 71% across c and 84% along c, a contrast of 12 points by the unrounded values.", "The absorption of a small sphere of it in water has no strong, clear peak between 0.5 and 5 eV, but rises to 122 μm² per μm³ by 5 eV. The sphere's plasmon needs ε₁ near −3.5 and a small ε₂."]}, "run_times": {"this_property": ["r²SCAN single point with independent-particle optics (11 atoms, 256 k-points, 128-point k-mesh for the optics, 161 bands, k·p interpolation between the k-points): 2.0 min on 4 vCPUs (AMD EPYC)."]}}